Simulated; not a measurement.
{"property": "core-level binding energies and their shifts (XPS)", "surface": "bare Cu(110)", "species": "What this step leaves on the surface.", "step": "Dissociative adsorption, on bare Cu(110): H₂ dissociates at a bond to H", "equation": "H₂ → H* + H*", "notation": "A star marks what is bound to the surface.", "molecules": ["H₂, hydrogen"], "structure_from": "r²SCAN+rVV10 in our DFT code relaxed it, after a search with a learned potential. In that functional the step's energy is -0.62 eV, where a negative one is downhill. That doesn't show that the step occurs, and the product may have lower forms.", "series": ["Core levels after a step on several surfaces: H₂ dissociates at a bond to H, changing the surface", "Core levels after a step on bare Cu(110): HY dissociates at a bond to H, changing the molecule HY"], "slab": "The slab was cut from the bulk crystal, with 6 atomic layers. The lowest 2 are held at the bulk's places. Here its cell has 72 Cu and 2 H in all, on 1.08 nm², which makes 0.93 of the added species per nm².", "definition": "A binding energy is the energy that takes one electron out of that atom's core shell, with the other electrons relaxed and the nuclei held, as in the main line of an X-ray photoelectron spectrum (XPS). It counts from the Fermi level. For a shift from a gas, the clean face's work function is added. A shift is this line less the other, so that a positive one is a higher binding energy. Its initial-state part is the change in the depth of the shell's Kohn–Sham level without a hole, and its final-state part is the rest, which is negative where the hole is better screened. Satellites, multiplets and vibrations are left out.", "method": "Plane-wave PAW DFT in VASP 6.6.1, in r²SCAN, RPBE and PBEsol, all on that one structure, with a cutoff of 450 eV, real-space projectors, Gaussian smearing of 0.15 eV, a shifted 4×4 mesh, and the Coulomb kernel cut off across the vacuum. The PAW files are Cu and H. Each energy is the difference of two self-consistent total energies, with and without the hole (ΔSCF). The hole is spherical and has no spin, and the rest of the core is frozen. The runs have no spin. The electron goes to the Fermi level. Our own classical correction, for a charge and its mirror image with the calculated dipole, takes out the repulsion of the hole's periodic images. Charges are Bader's, from critic2, and count the hole's own. They're only a rough guide to a shift, since a hole makes its atom's basin swell, and the border between two atoms of one element moves easily. So a species' gain of Bader electrons overstates what the hole draws from the slab, most of all where its atom is bonded to the surface. A bond here is a distance within about 0.4 Å of the sum of two covalent radii.", "scale": "The calculation gives only differences, so each functional is made to match one measured line of each element, which no shift depends on: Cu 2p3/2 at 932.7 eV from the Fermi level in copper (as given by the X-Ray Data Booklet).", "known_errors": "Our lab check was on faces of metals, clean and with atoms or small molecules. r²SCAN missed 19 measured shifts of the substrate's own top atoms by 0.07 eV on average, or 20% of their mean size (RPBE by 0.06 eV and PBEsol by 0.06 eV), and by 0.1 at most, and had the right sign in 15 of the 15 of 0.2 eV or more. It missed 34 binding energies by 0.20 eV on average, or 0.05% (RPBE by 0.26 eV and PBEsol by 0.27 eV), and by 0.7 at most. In a change of those from one species or surface to another it missed by 0.29 eV, or 23% of the changes' mean size. That met our own marks. On the molecules by which we chose the PAW files, r²SCAN's shifts differed on average from those of all-electron PySCF, whose whole core relaxes, by 0.09 eV for Cu (16%; 3 molecules; 0.10 eV in the final-state part alone). In tests on Al, Cu or Ru, a line moved by 0.02 eV on average and 0.07 at most with the holes twice as far apart, at the same coverage (6 holes, in PBEsol); by 0.01 eV on average and 0.02 at most with a finer k-mesh (6 holes, in PBEsol); by 0.04 eV on average and 0.14 at most with a cutoff of 600 eV and exact projectors (6 holes, in r²SCAN). At the top of a tall species the holes' distance moved one by 0.11 eV. No thicker slab of a metal was tested. No shift of a surface species from a free molecule was checked against measurements, and such a one also has the error of the face's vacuum level. The lines are for this coverage, and include the field of the species in the other cells. In three PBEsol tests outside metals, a quarter of the coverage moved a line by 0.14 to 0.37 eV, or 14 to 27% of the species' change to the vacuum level. A line also depends on its structure: bonds 0.02 Å shorter moved one molecule's Hf 4f by 0.22 eV.", "substrate": {"about": "Its own lines are of a hole in a supercell of 64 atoms of the bulk crystal, at the slab's calculated lattice. The scales' crystals have lattices of their own, so even a pure metal's line can differ a little from the one that sets its scale.", "binding_energy_eV": {"Cu 2p3/2": {"r²SCAN": 932.8, "RPBE": 932.81, "PBEsol": 932.81}}, "clean_face's_work_function_eV": {"r²SCAN": 4.47, "RPBE": 4.26, "PBEsol": 4.56}, "work_function_with_the_species_in_r²SCAN_eV": 4.64}, "lines": [{"line": "Cu 2p3/2", "atom": "Cu1", "which_is": "surface Cu bonded to 2 H and 7 Cu", "atoms_like_it_with_itself": 1, "bond_lengths_ang": {"H": [1.64, 1.64], "Cu": "2.48 to 2.59"}, "height_over_the_clean_face's_outermost_heavy_atom_ang": 0.2, "binding_energy_eV": {"r²SCAN": 932.66, "RPBE": 932.69, "PBEsol": 932.72}, "shifts": [{"from": "the substrate's own line", "eV": {"r²SCAN": -0.14, "RPBE": -0.12, "PBEsol": -0.09}, "initial-state_part_in_r²SCAN_eV": -0.07, "final-state_part_in_r²SCAN_eV": -0.07}], "in_r²SCAN": {"bader_charge_without_and_with_the_hole_e": [0.22, 0.72], "correction_for_the_hole's_images_already_included_eV": 0.0}}, {"line": "Cu 2p3/2", "atom": "Cu2", "which_is": "surface Cu bonded to H and 7 Cu", "atoms_like_it_with_itself": 2, "bond_lengths_ang": {"H": [1.61], "Cu": "2.47 to 2.55"}, "height_over_the_clean_face's_outermost_heavy_atom_ang": 0.0, "binding_energy_eV": {"r²SCAN": 932.59, "RPBE": 932.61, "PBEsol": 932.61}, "shifts": [{"from": "the substrate's own line", "eV": {"r²SCAN": -0.21, "RPBE": -0.2, "PBEsol": -0.2}, "initial-state_part_in_r²SCAN_eV": -0.27, "final-state_part_in_r²SCAN_eV": 0.06}], "in_r²SCAN": {"bader_charge_without_and_with_the_hole_e": [0.11, 0.58], "correction_for_the_hole's_images_already_included_eV": 0.0}}], "agreement_of_the_functionals": {"shifts_whose_sign_they_agree_on": 1, "shifts_whose_sign_they_disagree_on": 0, "other_shifts_within_0.1_eV_of_zero_in_one_or_more": 1, "their_mean_span": "0.03 eV, or 17% of the shifts' mean size"}, "clean_face's_top_atoms'_binding_energies_in_r²SCAN_eV": ["Cu bonded to 7 Cu, 0.0 Å deep: 932.38", "Cu bonded to 11 Cu, 1.1 Å deep: 932.71", "Cu bonded to 12 Cu, 2.5 Å deep: 932.77"], "structure": {"about": "In Å, with z along the outward normal. The atoms with lines are numbered, and the rest of the species and the slab's nearest atoms follow.", "cell_ang": [[10.07, 0.0, 0.0], [0.0, 10.681, 0.0], [0.0, 0.0, 18.0]], "atoms": ["Cu1 0.00 0.00 0.00", "Cu2 2.48 0.00 -0.13", "H 1.31 0.00 0.98", "H -1.31 0.00 0.98", "Cu 1.25 1.78 -1.33", "Cu 1.25 -1.78 -1.33", "Cu -2.48 0.00 -0.13", "Cu 2.52 0.00 -2.62", "Cu 3.77 1.77 -1.32", "Cu 3.77 -1.77 -1.32", "Cu -1.25 1.78 -1.33", "Cu -1.25 -1.78 -1.33", "Cu 5.03 0.00 -0.20", "Cu 0.00 0.00 -2.59", "Cu 2.52 3.56 -0.19", "Cu 2.52 -3.56 -0.19", "Cu 5.04 0.00 -2.63", "Cu 0.00 3.57 -0.19", "Cu 0.00 -3.57 -0.19"]}, "run_times": ["the ground state of a slab in VASP, in PBEsol and then RPBE and then r²SCAN (74 atoms): 1,839 s on 16 vCPUs (Intel Xeon).", "a core hole of a slab in VASP, in PBEsol and then RPBE and then r²SCAN, 2 runs (74 atoms): 1,862 to 2,160 s each on 16 vCPUs (AMD EPYC)."]}